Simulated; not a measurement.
{"formula": "AgReO4", "space_group": "I4_1/a", "property": "phonon spectrum", "method": {"name": "harmonic phonons by finite displacements in r²SCAN", "program": "The DFT code for the forces and phonopy 4.13 for the interpolation, with our own scripts for the force constants and sums", "known_error": "In our tests of r²SCAN on insulators without moments, the highest optical frequency at Γ, without any longitudinal shift, was typically 1.3% from the measured one (91 crystals) and the entropy at 298 K 1.2% (62), with nine in ten within about 6 and 4%, but one soft polar mode was 30% too low."}, "notes": ["The force constants are from frozen waves at 4 distinct wavevectors, on a superlattice that is at least 10 Å across.", "The LO–TO splitting is from Born charges and ε∞ found by perturbation theory with r²SCAN.", "The sums over the modes are given whether or not the crystal survives to each temperature, and leave out anharmonicity and thermal expansion.", "An instability between the calculated wavevectors could be missed, as could a weak one to a uniform strain.", "The Debye temperature is that of a Debye spectrum with the same mean frequency, and can lie far from the usual one, which rests on the sound waves.", "The dispersion's lines are in the reciprocal axes of the conventional cell, and run from Γ up to the wave that doubles the primitive cell. A point with * is interpolated, which is least sure for the lowest branches, and can make a real mode imaginary. At ζ = 0 the longitudinal modes have their shift for that direction.", "Wavevectors q are in the reciprocal axes of the conventional cell.", "The values leave out spin–orbit coupling.", "The remaining notes are on the crystal's structure and ground state.", "r²SCAN puts Cu's and Ag's filled d levels too high, so such a compound's gap is typically 0.8 to 1.5 eV too narrow, and can close."], "values": {"has_imaginary_modes": false, "highest_frequency_cm-1": 958, "optical_frequencies_at_gamma_cm-1": [65, 68, 68, 80, 80, 89, 90, 90, 102, 105, 105, 160, 197, 197, 219, 264, 290, 290, 308, 328, 373, 376, 376, 377, 389, 865, 868, 868, 877, 877, 905, 954, 958], "frequencies_at_zone_boundary_cm-1": {"q = (0, 0, 1)": [28, 28, 45, 45, 68, 68, 73, 73, 86, 86, 91, 91, 116, 116, 176, 176, 181, 181, 298, 298, 326, 326, 338, 338, 378, 378, 381, 381, 854, 854, 891, 891, 916, 916, 956, 956], "q = (1/2, 0, 1/2)": [37, 41, 53, 61, 65, 69, 74, 83, 83, 87, 89, 95, 118, 155, 157, 164, 194, 211, 278, 292, 310, 331, 341, 359, 362, 371, 381, 384, 865, 870, 878, 882, 888, 935, 953, 957], "q = (1/2, 1/2, 0)": [49, 49, 58, 58, 61, 61, 72, 72, 87, 87, 100, 100, 154, 154, 171, 171, 181, 181, 290, 290, 322, 322, 347, 347, 371, 371, 375, 375, 870, 870, 887, 887, 906, 906, 956, 956]}, "dispersion_cm-1": {"(ζ, 0, 0)": {"ζ = 0": [0, 0, 0, 65, 68, 68, 80, 89, 90, 90, 95, 102, 105, 112, 160, 197, 197, 219, 264, 290, 302, 308, 328, 373, 376, 376, 377, 389, 865, 868, 868, 877, 905, 935, 954, 958], "ζ = 1/2*": [40, 43, 49, 62, 68, 68, 73, 80, 82, 82, 93, 95, 119, 155, 157, 172, 193, 200, 287, 289, 307, 335, 340, 358, 361, 372, 379, 387, 864, 872, 876, 882, 890, 934, 953, 957], "ζ = 1": [28, 28, 45, 45, 68, 68, 73, 73, 86, 86, 91, 91, 116, 116, 176, 176, 181, 181, 298, 298, 326, 326, 338, 338, 378, 378, 381, 381, 854, 854, 891, 891, 916, 916, 956, 956]}, "(ζ, ζ, 0)": {"ζ = 0": [0, 0, 0, 65, 68, 68, 80, 89, 90, 90, 95, 102, 105, 112, 160, 197, 197, 219, 264, 290, 302, 308, 328, 373, 376, 376, 377, 389, 865, 868, 868, 877, 905, 935, 954, 958], "ζ = 1/4*": [30, 34, 57, 60, 66, 68, 73, 81, 83, 89, 93, 102, 123, 130, 171, 182, 194, 206, 278, 292, 300, 326, 346, 352, 368, 371, 381, 384, 866, 874, 879, 879, 894, 928, 953, 958], "ζ = 1/2": [49, 49, 58, 58, 61, 61, 72, 72, 87, 87, 100, 100, 154, 154, 171, 171, 181, 181, 290, 290, 322, 322, 347, 347, 371, 371, 375, 375, 870, 870, 887, 887, 906, 906, 956, 956]}, "(0, 0, ζ)": {"ζ = 0": [0, 0, 0, 65, 68, 68, 80, 80, 90, 90, 101, 102, 105, 105, 160, 197, 197, 219, 287, 290, 290, 308, 328, 373, 376, 376, 377, 389, 868, 868, 877, 877, 905, 928, 954, 958], "ζ = 1/2*": [19, 19, 40, 59, 59, 71, 73, 73, 87, 87, 96, 96, 115, 115, 161, 188, 188, 204, 295, 295, 299, 320, 335, 356, 377, 377, 382, 385, 859, 859, 886, 886, 908, 924, 954, 958], "ζ = 1": [28, 28, 45, 45, 68, 68, 73, 73, 86, 86, 91, 91, 116, 116, 176, 176, 181, 181, 298, 298, 326, 326, 338, 338, 378, 378, 381, 381, 854, 854, 891, 891, 916, 916, 956, 956]}}, "density_of_states": {"bin_width_cm-1": 50, "percent_of_modes": [6, 27, 5, 11, 1, 6, 9, 13, 0, 0, 0, 0, 0, 0, 0, 0, 0, 13, 4, 6]}, "mean_frequency_cm-1": 346, "mean_frequency_by_element_cm-1": {"Ag": 74, "Re": 189, "O": 454}, "debye_temperature_of_the_mean_frequency_K": 664, "widest_gap_cm-1": 465, "branch_groups": [{"branches": 18, "range_cm-1": [0, 219], "kinetic_energy_percent": {"O": 40, "Ag": 33, "Re": 27}}, {"branches": 10, "range_cm-1": [264, 389], "kinetic_energy_percent": {"O": 95}}, {"branches": 6, "range_cm-1": [854, 936], "kinetic_energy_percent": {"O": 88, "Re": 12}}, {"branches": 2, "range_cm-1": [953, 958], "kinetic_energy_percent": {"O": 100}}], "zero_point_energy_meV_per_atom": 64.4, "vibrational_free_energy_meV_per_atom": {"50 K": 64, "100 K": 59, "200 K": 43, "298 K": 18, "600 K": -94, "1000 K": -297}, "vibrational_entropy_J_per_K_mol_atoms": {"50 K": 4.6, "100 K": 11.0, "200 K": 20.7, "298 K": 27.8, "600 K": 42.6, "1000 K": 54.6}, "isochoric_heat_capacity_J_per_K_mol_atoms": {"50 K": 6.9, "100 K": 11.6, "200 K": 16.5, "298 K": 19.1, "600 K": 22.7, "1000 K": 24.1}, "isochoric_specific_heat_at_298_K_J_per_g_K": 0.32, "mean_on_site_force_constant_N_per_m": {"Ag": 38, "Re": 1173, "O": 286}, "rms_displacement_along_one_axis_at_298_K_Å": {"Ag": 0.136, "Re": 0.113, "O": 0.139}, "rms_displacement_along_one_axis_at_0_K_Å": {"Ag": 0.048, "Re": 0.036, "O": 0.066}, "rms_displacement_by_axis_at_298_K_Å": {"Ag": {"c": 0.131, "perpendicular to c": 0.138}, "Re": {"c": 0.123, "perpendicular to c": 0.109}, "O": {"c": 0.146, "perpendicular to c": 0.135}}}, "measured": ["The measured highest Raman-active phonon that isn't an LO mode is 943 cm⁻¹, by Raman scattering, on a powder (Wang et al., Materials, 2019).", "A measured frequency includes anharmonicity, which a harmonic one leaves out, and a mode that the measurement doesn't see can lie higher.", "Measured: highest zone-centre phonon 943 cm⁻¹ (powder, Raman).", "Measured: standard entropy 36.6 cal/(mol K) (298 K).", "Measured: standard entropy 36.6 cal/(mol K), or 25.5 J/(K·mol of atoms) (298 K)."], "structure": {"origin_choice": 2, "cell": {"a": 5.366, "c": 11.583}, "sites": [["Ag", "4a", 0, 0.25, 0.125], ["Re", "4b", 0, 0.25, 0.625], ["O", "16f", 0.1361, 0.02, 0.7097]], "relaxed_in": "r²SCAN", "starting_structure": "a measured one from the Crystallography Open Database"}, "ground_state": {"method": "r²SCAN", "program": "dft", "energy_above_hull_meV_per_atom": 0, "magnetic_order": "none"}, "notes_on_the_results": {"notes": ["The optical frequencies at Γ are without the shift of the longitudinal modes, which takes none above the highest.", "The zone's boundary is listed only where a wave doubles the cell. The softest mode there has 58% of its kinetic energy on Re, 29% on O and 12% on Ag, and moves the atoms mostly perpendicular to c. O moves furthest."]}, "run_times": {"this_property": ["r²SCAN single point, 11 runs (12 atoms, 128 k-points): 11 to 23 s each on 4 vCPUs (AMD EPYC), summing to 3.7 min.", "r²SCAN single point, 32 runs (24 atoms, 64 k-points): 9 to 25 s each on 16 vCPUs (AMD EPYC), summing to 8.3 min.", "r²SCAN DFPT permittivity and Born charges with their ground state (12 atoms, 5×5×5 k-mesh, further k-points of its own for the field's response): 17 s on 16 vCPUs (AMD EPYC).", "phonopy, phonon spectrum and thermal properties from given force constants (12 atoms): 15 s on 4 vCPUs (Intel Xeon).", "phonopy, phonon density of states from given force constants (12 atoms): 9 s on 4 vCPUs (Intel Xeon).", "phonopy, phonon dispersion from given force constants (12 atoms): 2 s on 4 vCPUs (Intel Xeon).", "Together these used 2.6 vCPU-hours."]}}